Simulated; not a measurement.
{"formula": "Sc2P", "space_group": "Pnma", "property": "relaxed structure and formation energy", "method": {"name": "r²SCAN", "program": "dft", "known_error": "On compounds other than oxides and halides in our tests, it missed measured formation enthalpies by 0.06 eV per atom and volumes by 1.6% on average. Its competing phases and elements may have used any of our builds. Put on one zero, their energies agreed within 0.13 meV per atom in nine of ten, but about one magnetic run in fifty ended in another state."}, "notes": ["A learned potential took the relaxation's first steps, and DFT finished it. No distortion of lower symmetry was looked for, except any that an order of spins or orbitals brings, so the crystal may be unstable against one.", "The hull is built from a list of measured and predicted phases of these elements, in the same method. Most of those were relaxed by a learned potential and then loosely by DFT, which in a few left the potential's cell as it was.", "In our tests the cohesive energies of 22 transition metals missed by 0.4 eV per atom on average, and a compound carries its elements' errors in proportion.", "The states at the Fermi level are averaged over about 0.1 eV.", "A label such as Sc1 counts that element's sites, in the structure's order.", "The formation energy is relative to hcp Sc (ferromagnetic in r²SCAN, unlike the real metal; the moments lower that metal by about 40 meV per Sc atom) and black P (measured enthalpies usually start from red P or else from white P, which lies higher)."], "caution": "Some of these results are doubtful; see the notes after them.", "values": {"formation_energy_eV_per_atom": -1.133, "energy_above_hull_meV_per_atom": 56, "cohesive_energy_eV_per_atom": 4.95, "band_gap_eV": 0.0, "states_at_fermi_level_per_eV_per_atom": 0.67, "unenhanced_sommerfeld_coefficient_mJ_per_K2_per_mol_of_atoms": 1.58, "density_g_per_cm3": 3.59, "volume_Å3_per_atom": 18.65, "magnetic_order": "ferromagnetic", "kind_of_order_is_decided_in_this_method": false, "net_moment_μB_per_formula_unit": 0.37, "dimensions_of_bonding": 3, "is_polar": false, "nearest_neighbours_Å": {"Sc–P": 2.63}, "neighbours": {"Sc1": "5 P (2 at 2.79, 1 at 2.86 and 2 at 2.97 Å) and 8 Sc at 3.11 to 3.40 Å", "Sc2": "4 P (1 at 2.63, 2 at 2.66 and 1 at 2.77 Å) and 8 Sc at 2.89 to 3.40 Å [ScP₄ tetrahedron, angles 93 to 119°]", "P": "9 Sc at 2.63 to 2.97 Å"}, "lowest_mixture_of_other_formulas": [{"formula": "Sc3P2", "space_group": "Pnma", "share_of_atoms": 0.556, "formation_energy_eV_per_atom": -1.425, "structure_is_from": "the Materials Project"}, {"formula": "Sc3P", "space_group": "Pnma", "share_of_atoms": 0.444, "formation_energy_eV_per_atom": -0.893, "structure_is_from": "the Materials Project"}], "energy_above_that_mixture_meV_per_atom": 56}, "structure": {"cell": {"a": 7.03, "b": 3.846, "c": 8.276}, "sites": [["Sc", "4c", 0.0374, 0.25, 0.1616], ["Sc", "4c", 0.1338, 0.25, 0.5642], ["P", "4c", 0.2491, 0.25, 0.866]], "relaxed_in": "r²SCAN", "before_relaxation": {"source": "a calculated one from the Open Quantum Materials Database", "space_group": "Pnma", "cell": {"a": 7.03, "b": 3.84, "c": 8.288}, "sites": [["Sc", "4c", 0.0368, 0.25, 0.163], ["Sc", "4c", 0.1347, 0.25, 0.5656], ["P", "4c", 0.2486, 0.25, 0.8671]]}}, "notes_on_the_results": {"notes": ["Through its 5 P, Sc1 shares edges with 12 Sc, and corners with 16 Sc (Sc–P–Sc 109 to 141°). Through its 4 P, Sc2 shares edges with 8 Sc, and corners with 16 Sc (Sc–P–Sc 93 to 141°).", "Another structure of this formula, one built by analogy with a form of Sc₂Sb, in space group P4/nmm, lies 21 meV per atom below the crystal. That structure has a formation energy of −1.153 eV per atom and 18.6 Å³ per atom, and is listed with 6 atoms in its primitive cell. On its own mesh of k-points, that structure's gap is zero in r²SCAN (a full calculation may find another magnetic order, and a gap that differs by about 1 eV).", "The magnetic order is undecided, since the lowest states are too close to rank with confidence. DFT often gives a metal weak moments that the real one lacks, so this one's may not be real."]}, "run_times": {"relaxation_and_ground_state": ["The learned potential PET-MAD, first guess at the structure, which DFT may not use (12 atoms): 11 s on 4 vCPUs (AMD EPYC).", "r²SCAN single point, 4 runs (12 atoms): from 15 s (200 k-points, light settings) to 30 s (396 k-points) on 4 vCPUs (Intel Xeon), summing to 94 s.", "r²SCAN single point, 10 runs (12 atoms, spin-polarised): from 12 s to 52 s (both of those: 200 k-points, light settings) on 16 vCPUs (Intel Xeon), summing to 4.8 min.", "r²SCAN relaxation, 3 runs (12 atoms): from 9 s (168 k-points, 5 steps) to 28 s (168 k-points, spin-polarised, 6 steps) on 16 vCPUs (Intel Xeon), summing to 63 s.", "r²SCAN single point with band energies (12 atoms, 396 k-points, bands at 198 k-points, spin-polarised): 50 s on 16 vCPUs (Intel Xeon).", "Together these used 1.9 vCPU-hours."]}}